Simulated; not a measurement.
{"formula": "TbFe4P12", "space_group": "Im-3", "property": "plasma frequency and Fermi velocity", "method": {"name": "r²SCAN", "program": "Our DFT code and BoltzTraP2 26.3.1", "known_error": "In our tests on 28 metals, its plasma frequencies missed the measured ones by 13% in the median and were mostly too high, most of all in the magnets Fe and FeSn, at 1.7 and 2.6 times the measured."}, "notes": ["BoltzTraP2 interpolated the bands from 57 irreducible k-points. The sums over the Fermi surface are at 300 K, without spin–orbit coupling. The plasma frequency is Drude's, unscreened. All electrons are taken to have one mean free path λ, which isn't calculated. Correlations that make electrons heavier are left out.", "The remaining notes are on the crystal's structure and ground state.", "Tb is calculated as trivalent, with its 4f electrons held in the core, so their moment and levels are left out. Its PAW file is pslibrary's, regenerated with an added f projector that was set by agreement with VASP.", "r²SCAN puts the magnetic metals Cr, Fe and Co too low in energy beside many of their compounds, so one that has been made can seem unstable, most of all where that element is among its competing phases."], "values": {"plasma_frequency_eV": 1.6, "rms_fermi_velocity_1e5_m_per_s": 1.72, "resistivity_times_mean_free_path_1e-16_ohm_m2": 38.7}, "structure": {"cell": {"a": 7.758}, "sites": [["Tb", "2a", 0, 0, 0], ["Fe", "8c", 0.25, 0.25, 0.25], ["P", "24g", 0, 0.15, 0.3522]], "relaxed_in": "r²SCAN", "starting_structure": "a calculated one from the Materials Project"}, "ground_state": {"method": "r²SCAN", "program": "our DFT code", "energy_above_hull_meV_per_atom": 24, "magnetic_order_without_4f_moments": "none"}, "notes_on_the_results": {"notes": ["On their own k-mesh, these sums have 0.45 states per eV and atom at the Fermi level."]}, "run_times": {"this_property": ["Our DFT code, r²SCAN single point with band energies (17 atoms, 6×6×6 k-mesh, bands at 24 k-points): 18 s on 4 vCPUs (AMD EPYC).", "Our DFT code, r²SCAN single point with band energies, 2 runs (17 atoms, 6×6×6 k-mesh): 8 s (bands at 57 k-points) and 21 s (bands at 320 k-points) on 16 vCPUs (AMD EPYC).", "BoltzTraP2, band interpolation and Boltzmann transport, 2 runs (17 atoms): 3 s (7 bands, 24 irreducible k-points) and 3 s (9 bands, 57 irreducible k-points) on 4 vCPUs (AMD EPYC).", "Together these used 9.3 vCPU-minutes."]}}